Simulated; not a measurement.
{"formula": "CsHBrF", "space_group": "Pm", "property": "band gap", "method": {"name": "HSE06, without phonons or spin–orbit coupling, but for the values that name the coupling", "program": "dft"}, "notes": ["HSE06's band edges were sought on its k-mesh, at points where the ground state's bands lie at or near their edges, and where its own levels pointed to a narrower gap. So a place that symmetry doesn't fix is usually taken from those bands, and is only rough.", "Coordinates of k are in the reciprocal axes of the conventional cell."], "caution": "The crystal's structure or ground state is in some doubt; see the notes after the results.", "values": {"band_gap_eV": 5.61, "gap_type": "indirect, but nearly direct", "valence_top_at": "near k = (0.13, 0, −0.32)", "conduction_bottom_at": "Γ", "least_direct_gap_eV": 5.63, "least_direct_gap_at": "Γ", "band_gap_with_spin_orbit_eV": 5.54}, "structure": {"cell": {"a": 5.768, "b": 4.194, "c": 4.34, "beta": 107.52}, "sites": [["Cs", "1a", 0, 0, 0], ["H", "1b", 0.3433, 0.5, 0.5489], ["Br", "1b", 0.6054, 0.5, 0.3462], ["F", "1b", 0.1848, 0.5, 0.5913]], "relaxed_in": "r²SCAN+rVV10", "starting_structure": "a calculated one from the Alexandria database"}, "ground_state": {"method": "r²SCAN+rVV10", "program": "dft", "energy_above_hull_meV_per_atom": 19, "band_gap_eV": 4.94, "magnetic_order": "none"}, "notes_on_the_results": {"notes": ["The gap with spin–orbit coupling is HSE06's, less the 0.07 eV that the coupling takes from the gap in r²SCAN on this structure.", "The remaining notes are on the crystal's structure and ground state.", "The crystal's relaxation moved far from the starting structure.", "The crystal's strongest bonds, judged by their lengths, formed layers before its relaxation, and now form a three-dimensional network."], "on_the_method": {"known_error": "In our tests on ten ionic halides to which it gave 4 to 6 eV, HSE06 was 1.1 to 2.6 eV narrower than the measured band gap."}}, "run_times": {"this_property": ["HSE06 single point with band energies (4 atoms, 54 k-points, bands at 7 k-points): 7 s on 16 vCPUs (Intel Xeon).", "r²SCAN single point, 2 runs (4 atoms): 7 s (90 k-points) and 9 s (420 k-points) on 4 vCPUs (Intel Xeon).", "r²SCAN single point with band energies, 2 runs (4 atoms, 90 k-points): 7 s (bands at 21 k-points) and 19 s (bands at 181 k-points) on 4 vCPUs (Intel Xeon).", "r²SCAN+SOC single point with band energies (4 atoms, 90 k-points, with a search for the band edges over many further k-points): 6 s on 16 vCPUs (AMD EPYC).", "Together these used 6.3 vCPU-minutes.", "Of these, the runs added for a study of the band edges with spin–orbit coupling (methods run: r²SCAN, r²SCAN+SOC) used 4.4 vCPU-minutes.", "A calculation may also rest on runs that weren't added for it."]}}